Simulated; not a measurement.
{"formula": "CrRh6Ga", "space_group": "P4/mmm", "property": "magnetocrystalline anisotropy and orbital moments", "method": {"name": "r²SCAN with spin–orbit coupling, in the projected form, by second variation, summed by tetrahedra", "program": "dft", "known_error": "On 20 ferromagnetic metals in our tests, given their measured structures and orders, it had the measured easy direction for 16 and the anisotropy constant within a factor of two for 10, but another order can reverse its sign. r²SCAN has no unique form for spins that can tilt. On 60 random magnets with small cells, in the DFT code but with smearing, older PAW data and coarser k-meshes, the spin–orbit part in its multicollinear form, which we trust less, differed from the projected form's by a median of 21%, and had the other sign for 6. In the projected form, second variation came within 10% of self-consistent runs for 56 of the 58 of those that had both."}, "notes": ["In the calculated order, spins are parallel out to 5.36 Å, and opposed in 1/3 of the Cr–Cr pairs at 7.58 Å and in half at 8.47 Å. The real crystal's pattern can be another.", "The anisotropy is for 0 K, and includes the dipolar energy. We haven't tested the orbital moments against measurements.", "An element's sites are numbered as they come in the structure.", "The remaining notes are on the crystal's structure and ground state.", "r²SCAN puts the magnetic metals Cr, Fe and Co too low in energy beside many of their compounds, so one that has been made can seem unstable, most of all where that element is among its competing phases.", "r²SCAN can give a metal moments that are too large, or that the real one lacks, and can choose the wrong order."], "structure": {"cell": {"a": 3.789, "c": 7.581}, "sites": [["Cr", "1a", 0, 0, 0], ["Rh", "1c", 0.5, 0.5, 0], ["Rh", "1d", 0.5, 0.5, 0.5], ["Rh", "4i", 0, 0.5, 0.2444], ["Ga", "1b", 0, 0, 0.5]], "relaxed_in": "r²SCAN", "starting_structure": "a calculated one from the Alexandria database"}, "values": {"anisotropy_constant_MJ_per_m3": 0.45, "anisotropy_energy_meV_per_magnetic_atom": 0.31, "easy_axis": "c", "direction_is_clear_of_the_k_point_error": true, "orbital_moments_μB": {"spins along c": {"Cr": 0.025, "Rh1": 0.047, "Rh3": 0.023}, "spins along a": {"Cr": 0.014, "Rh1": 0.033, "Rh3": 0.023}}}, "ground_state": {"method": "r²SCAN", "program": "dft", "energy_above_hull_meV_per_atom": 24, "magnetic_order": "antiferromagnetic"}, "notes_on_the_results": {"notes": ["Spin–orbit coupling is added to the collinear state by second variation. In r²SCAN the spin moments within atomic spheres are Cr ±2.30, Rh1 ±0.26, Rh3 ±0.18 μB.", "The easy axis is c. Spins at right angles to it, along a, cost 0.305 meV per magnetic atom more, so K = 0.45 MJ/m³, to within about 0.06 from the k-points and how they are summed.", "In meV per magnetic atom, the energy along a less that along c is made of +0.288 from spin–orbit coupling in second variation with smearing, +0.038 from removing the smearing and −0.020 from the dipolar fields between the atoms (without a sample's shape). Half the change in each element's spin–orbit energy is Cr −0.145, Rh +0.435, Ga −0.007. That splits what two elements cause together equally between them, and would add up to the first part if second order were exact.", "Orbital moments are means over a site's atoms, projected on orthogonalised (Löwdin) atomic orbitals, in second variation, and positive where parallel to the atom's spin.", "The dipolar part is summed over the spin density of the run without spin–orbit coupling. It leaves out each atom's field on itself, taking an atom to be all the points that lie nearest to it.", "In its projected form, r²SCAN sees the spin density only along the direction that is being tested, so a tilt of the spins away from that direction has no exchange field.", "The finest k-mesh has 1,600 points. The directions' energies are summed on it by tetrahedra, which have no smearing but converge more slowly with the k-mesh. The density, the spin and orbital moments and the elements' shares have a Gaussian smearing of 0.1 eV. The PAW data and the cutoff, of 528 eV, are the defaults of the DFT code."]}, "run_times": {"this_property": ["r²SCAN single point (16 atoms, 200 k-points, spin-polarised): 48 s on 8 vCPUs (Intel Xeon).", "NumPy and SciPy, dipolar sum over the spin density: 13 s on 8 vCPUs (Intel Xeon).", "r²SCAN single point with force-theorem magnetic anisotropy, continued from the converged state (16 atoms, 200 k-points, 1,600-point k-mesh for the non-self-consistent bands, spin-polarised): 8.4 min on 8 vCPUs (Intel Xeon).", "Together these used 75 vCPU-minutes."]}}